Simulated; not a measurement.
{"formula": "Sr5(AsO4)3(O2)", "space_group": "P6_3/m", "property": "Bader charges", "method": {"name": "r²SCAN, with Bader's analysis of the density", "program": "our DFT code", "known_error": "In our tests on over 100 crystals, our DFT code's and VASP's mean charges of an element differed by 0.01 e in the median, and by about 0.3 e at most, in perchlorates, where our DFT code's match a calculation with all the electrons."}, "notes": ["Sites are numbered by element in the order of the structure's list, and are given only where an element's atoms differ by 0.05 e or more.", "A Bader charge is not an oxidation state: in a salt it's usually smaller, and in an alloy it also counts how the atoms share the space.", "Our own script averages the atoms' charges, and gives any maximum of the density on a bond between two like atoms of a non-metal or metalloid to those atoms.", "Electrons between the atoms, as in an electride, count as an atom's unless the density has a maximum there.", "The remaining notes are on the crystal's structure and ground state.", "r²SCAN can give a metal moments that are too large, or that the real one lacks, and can choose the wrong order."], "caution": "The crystal's structure or ground state is in some doubt; see the notes after the results.", "values": {"mean_charges_e": {"Sr": 1.68, "As": 2.78, "O": -1.2}, "charges_of_unlike_sites_e": {"O1": -0.43, "O2": -1.32, "O3": -1.33, "O4": -1.32}, "mean_basin_volumes_Å3": {"Sr": 16.8, "As": 7.8, "O": 15.5}}, "structure": {"cell": {"a": 10.071, "c": 7.369}, "sites": [["Sr", "4f", "1/3", "2/3", 0.0012], ["Sr", "6h", 0.0071, 0.2507, 0.25], ["As", "6h", 0.4024, 0.3705, 0.25], ["O", "4e", 0, 0, 0.0899], ["O", "6h", 0.1604, 0.675, 0.25], ["O", "6h", 0.5286, 0.1253, 0.25], ["O", "12i", 0.0932, 0.3481, 0.5662]], "relaxed_in": "r²SCAN", "starting_structure": "a guess, made by putting other elements into another crystal's structure, and relaxing or resizing it with learned potentials"}, "ground_state": {"method": "r²SCAN", "program": "our DFT code", "energy_above_hull_meV_per_atom": 0, "magnetic_order": "ferromagnetic", "kind_of_order_is_decided_in_this_method": false}, "notes_on_the_results": {"notes": ["The remaining notes are on the crystal's structure and ground state.", "The magnetic order is undecided, since the lowest states are too close to rank with confidence.", "The crystal's O₂ or O₃ groups have unpaired electrons, which r²SCAN spreads into a band. The superoxides of K, Rb and Cs are really insulators (Kováčik et al., 2012, arXiv:1206.1423), and this crystal may well be one too."]}, "run_times": {"this_property": ["Our DFT code, r²SCAN single point with Bader charges (44 atoms, 80 k-points, spin-polarised): 58 s on 16 vCPUs (AMD EPYC)."]}}